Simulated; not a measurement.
{"formula": "BaAgScS3", "space_group": "P2_1/m", "property": "lattice thermal conductivity", "of": {"temperature_K": 300}, "method": {"name": "the phonons' Boltzmann equation with three-phonon, four-phonon and isotope scattering, and wave-like tunnelling between branches, on forces from r²SCAN", "program": "The DFT code, phono3py 4.13 and FourPhonon 1.3, with our own scripts for the force constants", "known_error": "In our test of r²SCAN near 300 K on 7 crystals with such strongly damped phonons, it was typically a factor of 1.4 from the measured value, and mostly too low."}, "notes": ["The crystal is taken as perfectly ordered, and any mixing of its elements on one kind of site, as in a solid solution, would usually lower the conductivity, and greatly if their masses differ widely.", "The conductivity is a mean over directions, for the perfect lattice as it is at 0 K, whether or not that survives to this temperature.", "The force constants were fitted to the forces in 118 randomly displaced supercells, with Born charges found by perturbation theory with r²SCAN.", "The strongest bonds set the cubic forces' share, which says little of a loosely held atom.", "The carriers' medians are weighted by the heat that each mode carries, and that of the free path needn't be the product of the other two. These medians follow whichever modes still carry the heat, so more scattering can raise them.", "Branches are counted from the lowest at each wavevector.", "The phonons' mesh has 735 wavevectors, and a listed mode's share of the heat is that of all its equivalent wavevectors together. The modes nearest Γ also stand for the longer waves that the mesh misses, so their shares, and those of the lowest frequencies, depend on the mesh. The four-phonon rates are sampled at random, so the lifetime and share of a mode that is scattered mostly that way can be far off.", "Tunnelling between branches is in the conductivity, and is left out of the shares of the heat and of the medians.", "An element's sites are numbered in the order in which the structure lists them.", "Wavevectors q are in the reciprocal axes of the conventional cell.", "The remaining notes are on the crystal's structure and ground state.", "r²SCAN puts Cu's and Ag's filled d levels too high, so such a compound's gap is typically 0.6 to 1.1 eV too narrow, and can close."], "caution": "Some of these results are doubtful; see the notes after them.", "structure": {"cell": {"a": 8.046, "b": 4.003, "c": 9.129, "beta": 107.89}, "sites": [["Ag", "2e", 0.0951, 0.25, 0.0954], ["Ba", "2e", 0.2246, 0.25, 0.756], ["Sc", "2e", 0.6778, 0.25, 0.6514], ["S", "2e", 0.111, 0.25, 0.3723], ["S", "2e", 0.542, 0.25, 0.3586], ["S", "2e", 0.731, 0.25, 0.9525]], "relaxed_in": "r²SCAN", "starting_structure": "a calculated one from the Open Quantum Materials Database"}, "values": {"conductivity_W_per_m_K": 1.3, "conductivity_by_axis_W_per_m_K": {"a": 1.0, "b": 1.8, "c": 1.2}, "isotopically_pure_conductivity_W_per_m_K": 1.3, "conductivity_in_100_nm_grains_W_per_m_K": 0.96, "conductivity_by_axis_within_one_100_nm_grain_W_per_m_K": {"a": 0.67, "b": 1.4, "c": 0.75}, "frequency_below_which_heat_is_carried_in_100_nm_grains_cm-1": {"50%": 39, "90%": 180}, "percent_of_heat_by_the_lowest_three_branches_in_100_nm_grains": 58, "lattice_thermal_diffusivity_mm2_per_s": 0.8, "isochoric_heat_capacity_MJ_per_m3_K": 1.66, "heat_carriers": {"median_free_path_nm": 33, "median_speed_km_per_s": 2.4, "median_lifetime_ps": 15, "percent_of_heat_capacity_that_carries_half_the_heat": 0.34}, "frequency_below_which_heat_is_carried_cm-1": {"50%": 31, "90%": 153}, "percent_of_heat_by_frequency_cm-1": {"0 to 25": 36, "25 to 50": 35, "50 to 75": 6, "75 to 100": 5, "100 to 125": 3, "125 to 150": 4, "150 to 175": 4, "175 to 200": 1, "200 to 225": 1, "over 225": 5}, "percent_of_heat_by_branch": {"1": 29, "2": 24, "3": 18, "4": 2, "5": 1, "6": 1, "7 to 36": 25}, "modes_that_carry_the_most_heat": [{"branch": 1, "at": "q = (0, 0, 1/7)", "equivalent_wavevectors": 2, "frequency_cm-1": 13, "speed_km_per_s": 2.7, "lifetime_ps": 99, "percent_of_heat": 4.3}, {"branch": 1, "at": "q = (0, 1/15, 0)", "equivalent_wavevectors": 2, "frequency_cm-1": 15, "speed_km_per_s": 2.6, "lifetime_ps": 86, "percent_of_heat": 3.6}, {"branch": 2, "at": "q = (0, 0, 1/7)", "equivalent_wavevectors": 2, "frequency_cm-1": 15, "speed_km_per_s": 2.6, "lifetime_ps": 85, "percent_of_heat": 3.5}, {"branch": 1, "at": "q = (1/7, 0, 0)", "equivalent_wavevectors": 2, "frequency_cm-1": 17, "speed_km_per_s": 2.6, "lifetime_ps": 70, "percent_of_heat": 3.2}, {"branch": 3, "at": "q = (0, 1/15, 1/7)", "equivalent_wavevectors": 4, "frequency_cm-1": 36, "speed_km_per_s": 4.1, "lifetime_ps": 17, "percent_of_heat": 3.0}, {"branch": 2, "at": "q = (1/7, 1/15, 0)", "equivalent_wavevectors": 4, "frequency_cm-1": 22, "speed_km_per_s": 2.4, "lifetime_ps": 42, "percent_of_heat": 2.7}, {"branch": 3, "at": "q = (1/7, 0, −1/7)", "equivalent_wavevectors": 2, "frequency_cm-1": 30, "speed_km_per_s": 3.9, "lifetime_ps": 26, "percent_of_heat": 2.7}, {"branch": 2, "at": "q = (1/7, 1/15, −1/7)", "equivalent_wavevectors": 4, "frequency_cm-1": 24, "speed_km_per_s": 2.5, "lifetime_ps": 37, "percent_of_heat": 2.5}], "heat_capacity_weighted_anharmonic_linewidth_percent_of_frequency": 5.4, "cubic_forces_at_classical_thermal_displacements_percent_of_harmonic": 20, "four_phonon_percent_of_heat_carrying_phonons_scattering": 16, "tunnelling_percent_of_conductivity": 14}, "ground_state": {"method": "r²SCAN", "program": "dft", "energy_above_hull_meV_per_atom": 25, "magnetic_order": "none"}, "notes_on_the_results": {"notes": ["The conductivity would be 24% higher without four-phonon scattering, and unchanged in the relaxation-time approximation.", "Our own correction for the longest sound waves, which phono3py's mesh samples poorly, gives 15% of the conductivity.", "The grains' walls are taken to scatter every phonon. The conductivity in grains includes 0.18 W/(m K) of tunnelling, which was calculated again with the walls' scattering added to the modes' widths. The values by axis within one grain include tunnelling.", "Tunnelling isn't calculated again for the mean values without four-phonon scattering and with one isotope of each element, but is held at 0.18 W/(m K).", "By the fitted force constants, the lowest optical mode at Γ is 48 cm⁻¹, with 49% of its kinetic energy on Ag, 37% on Ba and 10% on S; and the lowest mode of the waves that double the cell, at q = (1/2, 0, 1/2), is 24 cm⁻¹, with 51% of its kinetic energy on Ag, 26% on S (15% on S3), 12% on Sc and 11% on Ba. Under 40 cm⁻¹ the fit can be off by tens of cm⁻¹, and can hide a weak instability. A mode can be low because its atoms are heavy, so these shares needn't show which atom is held most loosely.", "At 300 K its phonons are strongly damped. Heat then also shifts their frequencies, which is left out, and can change the value by a third or more.", "A separate calculation of its harmonic spectrum, by frozen waves, found no imaginary mode at its own wavevectors."]}, "run_times": {"this_property": ["Drawing of randomly displaced supercells: 2 s on 4 vCPUs (Intel Xeon).", "r²SCAN single point, 92 runs: from 6 s (48 atoms, 2×2×2 k-mesh) to 35 s (60 atoms, 18 k-points) on 16 vCPUs, summing to 22 min.", "r²SCAN single point, 30 runs: from 14 s to 31 s (both of those: 36 atoms, 2×2×2 k-mesh) on 4 vCPUs (AMD EPYC), summing to 14 min.", "r²SCAN DFPT permittivity and Born charges with their ground state (12 atoms, 80 k-points, further k-points of its own for the field's response): 54 s on 16 vCPUs (AMD EPYC).", "phono3py and FourPhonon, phonon Boltzmann transport with three-phonon scattering and randomly sampled four-phonon processes, after a fit of force constants to given forces (12 atoms, 735 three-phonon q-points): 5.0 min on 16 vCPUs (AMD EPYC).", "Together these used 8.5 vCPU-hours."]}}